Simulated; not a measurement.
{"formula": "Ba2Au6AlBi", "space_group": "R-3m", "property": "optical response and colour of a metal", "method": {"name": "r²SCAN", "program": "dft", "known_error": "In our tests on 21 metals, its reflectance near 633 nm missed the measured one by 4 percentage points in the median, but by 19 to 28 in copper, TiN and AuAl₂, and in an earlier test by 38 in VN."}, "notes": ["The spectrum is that of independent particles, without local fields or spin–orbit coupling. The free electrons' damping isn't calculated, but taken as 0.1 eV. The transitions between bands are smeared by 0.1 eV, and their lifetimes, which would smooth peaks and dips, are left out.", "A reflectance is a flat surface's at normal incidence, and the colour is that of its mirror reflection in daylight. They and ε are means over polarisations. The film is free-standing and has that mean ε, and the sunlight is AM1.5G. The sphere is far smaller than the wavelength, and a value for a range is a mean over photon energy.", "r²SCAN puts the filled d bands of Au too high, so any transitions from them begin too low, in a true metal by some tenths of an eV.", "The lowest plasmon is taken as the first energy at which ε₁ rises through zero with an ε₂ under 2, or under 5 if that zero is sharp. The strongest peak of energy loss can lie far higher. Over 8 eV ε₁ often grazes zero, so the plasmon can be many eV wide, and another zero could have counted. Its energy hasn't been tested against measurement."], "structure": {"cell": {"a": 6.806, "c": 38.674}, "sites": [["Ba", "6c", 0, 0, 0.1122], ["Ba", "6c", 0, 0, 0.2787], ["Au", "18h", 0.1352, 0.8648, 0.1922], ["Au", "18h", 0.1401, 0.8599, 0.6415], ["Al", "3a", 0, 0, 0], ["Al", "3b", 0, 0, 0.5], ["Bi", "6c", 0, 0, 0.4221]], "relaxed_in": "r²SCAN", "starting_structure": "a calculated one from the Alexandria database"}, "values": {"unscreened_plasma_energy_of_free_electrons_eV": 3.2, "least_unscreened_plasma_energy_over_polarisations_eV": 2.99, "polarisation_of_plasmon_and_onset": "none, as they are those of the mean ε", "lowest_plasmon_eV": 9.49, "interband_onset_eV": null, "reflectance_percent": {"450 nm": 54, "550 nm": 58, "633 nm": 56, "650 nm": 57}, "permittivity_at_633_nm": {"ε1": -4.3, "ε2": 18}, "interband_ε2": {"0.5 eV": 51, "0.75 eV": 45, "1 eV": 36, "1.25 eV": 27, "1.5 eV": 24, "2 eV": 17, "3 eV": 8.9, "5 eV": 4.9}, "plasmonic_quality_−ε1/ε2_at_633_nm": 0.25, "colour_CIELAB": {"L*": 80, "a*": -3, "b*": 3, "C*": 4}, "sunlight_absorbed_by_an_opaque_piece_percent": 40, "daylight_through_a_10_nm_film_percent": 27, "width_of_hyperbolic_range_eV": 0.0, "absorption_of_a_small_sphere_in_water_um2_per_um3": {"400 to 700 nm": 21, "700 to 1350 nm": 5.5}, "mean_interband_ε2_from_800_to_2500_nm": 35}, "ground_state": {"method": "r²SCAN", "program": "dft", "energy_above_hull_meV_per_atom": 71, "magnetic_order": "none"}, "notes_on_the_results": {"notes": ["The free electrons' plasma energy is 3.20 eV (3.3 across c and 3.0 along c). With the transitions between bands, the lowest plasmon lies at 9.49 eV, where the mean ε₁ rises through zero and ε₂, with the free electrons' part, is 1.8.", "The mean ε₂ of the transitions between bands is already over 1 at 0.3 eV, the lowest energy that is looked at, so no onset is given. A clear window, in which it stays under 1 just above the plasmon, is looked for only where the plasmon lies under 5 eV.", "At 633 nm, depending on the polarisation, it reflects 53% across c and 62% along c, a contrast of 9 points.", "The absorption of a small sphere of it in water has no strong, clear peak between 0.5 and 5 eV, but rises to 86 μm² per μm³ by 5 eV. The sphere's plasmon needs ε₁ near −3.5 and a small ε₂.", "From 1.34 eV to 1.58 eV, ε₁ is negative for one polarisation and positive for another, and that is the widest of several such stretches. But to count as hyperbolic it has to be larger in size than ε₂ in both, and no such range is 0.05 eV wide. Within that stretch it comes nearest at 1.48 eV, where ε is −4.4 + 23i across c and 3.0 + 27i along c."]}, "run_times": {"this_property": ["r²SCAN single point with independent-particle optics (20 atoms, 196 k-points, 318 bands, k·p interpolation between the k-points): 3.0 min on 16 vCPUs (Intel Xeon)."]}}